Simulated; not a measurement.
{"formula": "AgMg2InS4", "space_group": "I-42m", "property": "point defect", "of": {"defect": "Co on Mg's site"}, "method": {"name": "r²SCAN supercell at one k-point, searched from several starting structures in PBEsol, corrected for its size, and set against HSE06's band edges", "program": "VASP 6.6.1, with our DFT code for the band edges and the permittivity, and pydefect 0.10.1 for the correction", "known_error": "Twenty-nine levels of Ti to Cu, nearly all in tetrahedral semiconductors, were 0.2 eV from measured ones on average, but both in gaps of over 3.5 eV were 0.8 too high; formation energies were 0.5 eV off for Schottky and Frenkel pairs, nearly all in halides, and a like calculation of neutral oxygen vacancies was 0.8 eV off."}, "notes": ["Charges from +3 to −3 were calculated, in a supercell of 48 atoms whose images lie 10.8 Å apart. There, at one mean-value k-point, away from Γ, VASP relaxed 35 defect structures with PBEsol, and then, with r²SCAN, the best at each charge that the defect held. A relaxation stops, often at its first step in the second functional, once it is predicted to gain under 4 meV more in the first or 8 meV in the second, and that gain is counted. One that runs out of steps may have up to 50 meV left. The size correction (after Kumagai and Oba) uses a static permittivity of 7.4 to 7.6 by axis.", "Where Co has a partly filled d or f shell, its levels are less sure, since r²SCAN misplaces such a shell.", "The remaining notes are on the crystal's structure and ground state.", "r²SCAN puts Cu's and Ag's filled d levels too high, so such a compound's gap is typically 0.6 to 1.1 eV too narrow, and can close."], "caution": "Some of these results are doubtful; see the notes after them.", "structure": {"cell": {"a": 5.797, "c": 11.238}, "sites": [["Ag", "2a", 0, 0, 0], ["Mg", "4d", 0, 0.5, 0.25], ["In", "2b", 0, 0, 0.5], ["S", "8i", 0.2429, 0.2429, 0.3698]], "relaxed_in": "r²SCAN", "starting_structure": "a calculated one from the Alexandria database"}, "values": {"host_band_gap_eV": 2.82, "stable_charges": [1, 0], "transition_levels": [{"charges": "+1/0", "above_valence_band_eV": 0.37, "below_conduction_band_eV": 2.45}], "formation_energy_with_fermi_level_at_valence_band_top_eV": {"+2": -0.15, "+1": -0.2, "0": 0.17, "-1": 2.99}, "formation_energy_with_fermi_level_in_mid_gap_eV": 0.17, "growth_for_these_energies": {"favours_the_defect": "most", "chemical_potentials_from_elements_at_0_K_eV": {"Co": -0.41, "Mg": -2.71}, "in_equilibrium_with": ["the phases into which the crystal would decompose, in its place", "elemental Ag", "solid MgS from the Materials Project", "solid AgInS₂ from the Materials Project", "solid Co₃S₄ from the Materials Project", "solid MgIn₂S₄ from the Materials Project"]}, "unpaired_electrons": {"+1": 4, "0": 3}, "capture_of_a_carrier": {"charge_before": 1, "captures": "electron", "zero_phonon_line_eV": 2.45, "relaxation_energy_eV": 0.24, "mean_phonon_energy_meV": 37, "huang_rhys_factor": 6.4, "classical_barrier_to_nonradiative_capture_eV": 5.15, "emission_peak_if_radiative_eV": 2.21, "emission_width_at_300_K_eV": 0.28}}, "ground_state": {"method": "r²SCAN", "program": "our DFT code", "energy_above_hull_meV_per_atom": 15, "magnetic_order": "none"}, "notes_on_the_results": {"notes": ["Aligned by the mean electrostatic potential, HSE06's valence-band top lies 0.49 eV below r²SCAN's, and its conduction-band bottom 0.12 eV above r²SCAN's, whose gap is 2.21 eV with the supercell's settings. Unless it is said below, a deep level stays put while those edges move, so its depth changes by that edge's shift.", "No negative state was found to be stable in the gap (though −1 misses by under 0.01 eV).", "At a charge of +1, with four unpaired electrons and 73% of the atoms' spin on one Co, it has 4 S at 2.28 Å, where Mg had 4 S at 2.45 Å. At a charge of 0, with three unpaired electrons and 89% of the atoms' spin on one Co, it has 4 S at 2.31 Å, where Mg had 4 S at 2.45 Å.", "These energies put the crystal 15 meV per atom above its competing phases of other formulas, which is within the functional's error, so it is taken as level with them, which narrows the chemical potentials' range or fixes them.", "At a charge of +1 the defect can capture an electron from the conduction-band bottom, which frees 2.45 eV. The atoms then move, by 1.1 amu^½ Å in mass-weighted distance, and give 0.24 eV to phonons, so the emission peaks at 2.21 eV. Of that relaxation, 0.12 eV is the correction for the cell's size, mostly for the ions' polarisation beyond it. The motion and its forces are only those within the cell. By the forces that set off that motion, the phonons' mean energy is 37 meV, and so the Huang–Rhys factor is 6.4. That makes the band 0.22 eV wide at half its height in the cold, and 0.28 eV at 300 K. The two states' parabolas cross 5.2 eV up, which is the classical barrier to capture without light. Any error in HSE06's gap passes into these energies. Stiff modes rule the phonons' mean energy, so the Huang–Rhys factor is a lower bound. This isn't the light of a transition within Co's own d or f shells, which wasn't calculated. In our tests in GaN, this method's emission peaks were 0.15 to 0.9 eV too low.", "With the Fermi level at the valence-band top, the formation energy is 0.84 eV at a charge of +3 and 11.73 eV at −3. By these runs those charges are never stable, and in a larger cell the defect may not keep them.", "With the Fermi level less than 0.20 eV above the valence-band top its energy is below zero, so it would form until it had pushed the Fermi level back.", "At a charge of +2, where it isn't stable, the last carriers may be the band's own, which only so small a cell holds near the defect. The level (+1/0) lies inside r²SCAN's own valence band, and would leave the gap if it moved with that edge to HSE06's. Only the nearest neighbours are listed, so longer bonds may be left out. HSE06 often makes so wide a gap too narrow, by a few tenths of an eV or, in the widest, by over 2 eV, so levels may lie further from one edge or both than is given, and one just inside the true gap may be missed. The edges' error also passes into the formation energies of charged states, and of those with a shallow or localised carrier."]}, "run_times": {"this_property": ["Our DFT code, r²SCAN single point (8 atoms, 75 k-points): 7 s on 4 vCPUs (AMD EPYC).", "Our DFT code, HSE06 single point (8 atoms, 75 k-points): 27 s on 16 vCPUs (AMD EPYC).", "Our DFT code, r²SCAN single point with band energies (8 atoms, 5×5×5 k-mesh, bands at 4 k-points): 8 s on 4 vCPUs (AMD EPYC).", "Our DFT code, r²SCAN DFPT Γ-point phonons, permittivity and Born charges with their ground state (8 atoms, 75 k-points, further k-points of its own for the field's response): 19 s on 16 vCPUs (AMD EPYC).", "pydefect, finite-size charge corrections, 42 runs: 2 to 5 s each on 4 vCPUs (AMD EPYC), summing to 1.7 min.", "Its runs, timed or not, include those on the perfect crystal, and any on an element, but not those behind its hull of competing phases."]}}